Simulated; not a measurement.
{"formula": "LiNiH3", "space_group": "Pm-3m", "property": "surface energy and work function", "of": {"face": "(1 0 0)", "terminations": ["LiH, with NiH2 at 1.61 Å beneath it as cut", "NiH2, with LiH at 1.61 Å beneath it as cut"]}, "method": {"name": "r²SCAN on a slab", "program": "dft", "known_error": "In our r²SCAN tests, work functions were 0.2 eV too low on average and up to 0.7 (37 faces of 16 crystals), and five elements' mean surface energies within 21% of measurement; compounds' are untested."}, "notes": ["The slab has no spin, so any moment that Ni would take up at the face is left out.", "The surface stress is rough: in our test on one face of a metal, it went from 0.8 to 1.9 N/m with the mesh and the thickness.", "The cut breaks 38.7 Li–H (2.27 Å) and 9.7 Ni–H (1.61 Å) bonds per nm², for the two new faces together.", "The slab's two sides differ, so its energy and stress are their means, and any pair of numbers is in the order of the terminations.", "The slab is bare and stoichiometric. A learned potential (PET-OMat) chose its cut and starting positions, from which r²SCAN relaxed it, with its middle held. A reconstruction may have been missed, and no other thickness was tried."], "values": {"mean_surface_energy_J_per_m2": 0.98, "work_function_eV": [2.74, 4.41], "mean_tensile_surface_stress_averaged_over_directions_N_per_m": 0.6, "outer_atoms_move_out_from_slab_middle_A": [{"Li": -0.33, "H": -0.01}, {"Ni": -0.07, "H": 0.0}]}, "structure": {"cell": {"a": 3.216}, "sites": [["Li", "1a", 0, 0, 0], ["Ni", "1b", 0.5, 0.5, 0.5], ["H", "3c", 0, 0.5, 0.5]], "relaxed_in": "r²SCAN", "starting_structure": "a calculated one from the Materials Cloud three-dimensional crystals database, as copied in the data set Massive Atomic Diversity", "slab": {"atoms": 25, "thickness_A": 16.1, "surface_cell": {"a": 3.22, "b": 3.22, "gamma": 90.0}}}, "ground_state": {"method": "r²SCAN", "program": "dft", "energy_above_hull_meV_per_atom": 0, "magnetic_order": "none"}, "run_times": {"this_property": ["The learned potential PET-OMat, first guess at the structure, which DFT may not use (5 atoms): 8 s on 4 vCPUs (AMD EPYC).", "The learned potential PET-OMat, screening and relaxations of candidate slabs, 3 runs (at most 112 atoms): from 42 s (1 face) to 4.3 min (7 faces) on 16 vCPUs (AMD EPYC), summing to 6.0 min.", "r²SCAN relaxation in a fixed cell, 5 runs (cell with vacuum): from 14 s (25 atoms, 144 k-points, 4 steps) to 61 s (60 atoms, 40 k-points, 5 steps) on 16 vCPUs (Intel Xeon), summing to 2.6 min.", "r²SCAN single point, 5 runs (cell with vacuum): from 19 s (25 atoms, 289 k-points) to 65 s (60 atoms, 84 k-points) on 16 vCPUs (Intel Xeon), summing to 3.7 min.", "r²SCAN single point, 4 runs: from 16 s (5 atoms, 6,069 k-points) to 1.8 min (10 atoms, 2,940 k-points) on 4 vCPUs (Intel Xeon), summing to 3.8 min.", "Together these used 3.6 vCPU-hours.", "These runs were for 5 cuts of its faces together."]}}